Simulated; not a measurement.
{"material": "amorphous Sb₃₉Te₆₁", "nominal_atomic_percent": {"Sb": 39.0, "Te": 61.0}, "how_its_cells_were_made": "A learned potential (a NEP) cooled 6 melts of about 100 atoms (starting temperature 1200 K) at 2.1 to 6.3 K/ps, under 0.3 GPa, and another, PET-MAD, annealed them. VASP, in r²SCAN+rVV10 without spin, then relaxed each glass's atoms and volume at 0 K. The melts were cooled under a load, which was chosen to bring six trial glasses near their measured densities. So fast a quench leaves more disorder than a real glass has, and the composition may really crystallise or unmix.", "cell": "Number 1 of 6. One cell's values scatter about the glass's.", "atoms_in_the_cell": {"Sb": 38, "Te": 60}, "structure": {"method": "A learned potential's quench, last relaxed in r²SCAN+rVV10 by our DFT code.", "cubic_cell_side_angstrom": 15.213, "positions_angstrom": {"Sb": [[11.07, 12.97, 14.8], [11.09, 9.65, 8.49], [1.77, 4.52, 11.91], [1.01, 7.38, 4.72], [2.9, 9.66, 6.9], [1.76, 14.83, 1.5], [12.61, 4.69, 1.85], [2.18, 0.94, 9.65], [13.88, 6.89, 14.1], [4.54, 6.43, 2.48], [0.54, 12.34, 8.55], [14.1, 11.83, 0.88], [14.43, 6.68, 7.66], [14.74, 13.25, 4.71], [9.5, 10.87, 13.43], [3.32, 10.62, 14.82], [13.18, 1.48, 2.54], [3.2, 2.75, 2.95], [11.18, 3.34, 13.05], [6.58, 12.78, 5.65], [7.49, 9.27, 3.47], [7.54, 13.09, 1.56], [10.44, 12.17, 4.47], [5.16, 7.01, 13.25], [5.39, 14.13, 11.83], [11.72, 4.74, 4.82], [6.17, 1.84, 8.85], [6.26, 4.0, 5.46], [9.48, 14.68, 11.11], [10.69, 2.8, 8.75], [8.31, 5.59, 10.72], [13.01, 6.43, 10.24], [1.11, 13.45, 12.65], [8.89, 6.16, 15.06], [8.11, 7.22, 6.9], [13.55, 0.08, 10.42], [0.92, 7.45, 0.75], [5.73, 10.58, 10.96]], "Te": [[4.15, 0.46, 7.32], [13.93, 8.95, 2.5], [5.76, 7.73, 5.18], [1.25, 3.81, 9.24], [4.11, 5.72, 10.92], [6.25, 8.17, 1.07], [6.97, 14.35, 9.34], [10.66, 6.17, 12.74], [6.91, 11.65, 14.21], [4.18, 0.1, 3.55], [10.35, 6.06, 8.76], [3.54, 3.13, 6.31], [5.45, 9.72, 8.25], [3.35, 9.59, 12.16], [2.52, 2.03, 0.23], [12.2, 7.95, 6.4], [3.7, 13.45, 14.7], [0.41, 1.27, 3.83], [0.57, 1.04, 12.17], [2.45, 12.37, 6.18], [7.82, 1.89, 6.44], [9.86, 11.03, 1.88], [3.17, 5.62, 15.15], [12.61, 11.98, 7.6], [0.49, 5.38, 2.73], [2.88, 13.16, 10.2], [9.54, 11.81, 10.75], [8.47, 10.79, 6.24], [13.47, 10.68, 5.27], [6.01, 3.54, 2.54], [9.92, 3.82, 1.07], [13.51, 4.05, 6.92], [12.51, 13.89, 2.98], [7.46, 8.47, 11.75], [0.4, 7.0, 11.79], [7.15, 0.64, 13.56], [9.32, 15.06, 0.35], [6.85, 4.7, 13.84], [10.9, 15.06, 8.67], [11.81, 15.15, 12.92], [1.0, 11.74, 2.82], [2.92, 6.07, 6.29], [11.78, 7.4, 1.68], [1.01, 9.46, 8.94], [2.86, 8.77, 3.05], [8.52, 14.35, 4.2], [5.82, 0.35, 1.19], [6.44, 5.49, 8.37], [12.67, 9.18, 10.71], [12.81, 3.17, 10.69], [0.5, 10.44, 14.16], [11.31, 1.95, 4.61], [0.05, 0.2, 7.92], [8.92, 5.65, 4.67], [13.9, 4.08, 14.35], [8.79, 2.66, 10.86], [14.08, 12.48, 11.1], [14.62, 14.47, 15.02], [5.56, 11.38, 3.35], [4.77, 1.65, 11.86]]}}, "density": {"method": "The volume that VASP's r²SCAN+rVV10 gave after the learned potential's quench.", "known_error": "It was about 4% under the measured density in 32 chalcogenide glasses and films.", "g_per_cm3": 5.79}, "thermal_conductivity": {"method": "Calculated by the harmonic theory of Allen and Feldman, in r²SCAN+rVV10 without spin, by our plane-wave PAW DFT code. That relaxed the cell's atoms again at its volume, to 0.003 eV/Å, and found its force constants by perturbation theory, at 300 eV and Γ. They were interpolated to 4×4×4 wavevectors. The long-ranged forces of the Born charges are left out in this cell, where the filled and empty levels at that k-point, which may be a defect's, lie within 0.5 eV, and the levels there are smeared by 0.05 eV. A mode's diffusivity sums its couplings to the others by the heat flux, and we gave that sum's delta function a Gaussian's standard deviation of 0.27 meV, which is four spacings of the lower half of the modes. The modes have Bose–Einstein statistics, and the structure is frozen at every temperature. Anharmonicity, the long free paths of sound waves, any electrons' heat and a film's interfaces are left out.", "known_error": "It usually reads low, and it failed its check on changes. For about 35 chalcogenide glasses and films at room temperature, it gave a median of about 0.75 of the measured value, and 0.6 to 1.15 for eight in ten. Most bulk selenides read about 0.7, as did Ge₂Sb₂Te₅, the best-measured film, while one laboratory's films and two Te-rich glasses mostly read high. It followed the changes among bulk Ge–Ga–Se glasses, but among like tellurides it did worse than assuming none. Other temperatures are unchecked, and many such glasses soften or crystallise below 600 K.", "cautions": ["Some of these results are doubtful; see the notes after them."], "at_300_k_w_per_m_k": 0.157, "along_x_y_and_z_at_300_k_w_per_m_k": [0.167, 0.152, 0.152], "by_temperature_w_per_m_k": {"100 K": 0.146, "150 K": 0.153, "200 K": 0.155, "250 K": 0.156, "300 K": 0.157, "400 K": 0.158, "500 K": 0.158, "600 K": 0.158}, "notes_on_the_results": {"cautions": ["In this cell, some interpolated modes away from Γ are imaginary, and are left out."]}}, "notes_on_the_results": {"remarks": ["6 of the 6 melts showed Bragg peaks at first, and ended amorphous only when cooled again, faster."]}, "run_times": ["r²SCAN+rVV10 relaxation, perturbation theory and Allen–Feldman sums in our DFT code (98 atoms): 3,044 s on 16 vCPUs (AMD EPYC)."]}